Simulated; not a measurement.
{"material": "amorphous SrTiO₃", "defect": "Ge in place of Ti", "method": "These results are calculated by density functional theory, in the hybrid HSE06 unless a key names another functional. The film is modelled by 6 periodic cells, with no surface, which were chosen from 8 for a low energy and a wide gap. First the learned potential PET-MAD-S 1.6 quenched them from the melt at about 60 K/ps, with springs to keep hot anions from pairing. r²SCAN then aged each by keeping whichever of over 100 local disturbances lowered it, and r²SCAN+rVV10 relaxed it to zero stress. Plain r²SCAN then relaxed its atoms once more. Each site is a random Ti atom of a cell. The film only relaxes about the defect, and isn't melted or annealed with it, so an impurity that was there during growth may be bonded otherwise. Our plane-wave PAW DFT code relaxed each charge at fixed volume and spin, first in r²SCAN (500 eV) from distorted starts and from the neighbouring charges' structures, and then in HSE06 (450 eV) from the best of those, at Γ. Spin–orbit coupling and zero-point motion are left out. Charged cells have Kumagai and Oba's correction, and vertical levels that of Gake et al., both in our own code, with the film's dielectric constants from perturbation theory in r²SCAN, at Γ in one to three of its cells.", "known_error": "In our tests, mostly on vacancies, H and main-group guests in oxides and nitrides, a site's thermodynamic level in HSE06 moved by 0.05 eV in VASP at the same structures (root mean square), by 0.2 in a cell four times as large, and by 0.2 with 60% more starts, which moved a mean of six sites by 0.1. Most hardly moved, and a few by 1 eV or more. Those starts moved HSE06's vertical levels by 0.4 eV, and formation energies in both HSE06 and r²SCAN by 0.2, apart from two sites in Si₃N₄. Where we compared them, HSE06's gaps of such cells lay from about 1.5 eV under measured ones (SiO₂ and AlN) to about 1 over (Nb₂O₅), so whether a level near an edge is in a real film's gap isn't settled.", "check_against_measurements": "In HSE06, eleven vertical levels in amorphous oxides were 0.9 eV from measured absorption, photoemission and detrapping energies (root mean square), which misses our bar of 0.6, though an absorption also has the attraction that these leave out. The error in a change was 1.2 eV, against 2.1 for predicting none. HSE06's thermodynamic levels in two silicate glasses failed against redox potentials in melts: under 80% of pairs were in order, and changes were worse than predicting none. A melt compensates each charge and these cells don't, and the errors follow the defect's charge, by about 1 eV for each unit.", "definitions": "A level is the Fermi level at which two relaxed charges are equal in energy, whatever barrier lies between them. A vertical level keeps the atoms of its first charge, and has no attraction between electron and hole. Each method's edges are its own highest filled and lowest empty levels of the same cell with nothing added. They can be tail states, and they and the film's own traps can lie on the miscoordinated atoms that a fast quench leaves. U is the level at which a charge gains an electron less that at which it loses one. It is given only at sites where every carrier is on or beside the defect, and the spin on the Ge changes in both steps with no bond between anions made or broken, so its mean needn't be the difference of the mean levels. A carrier counts as spread if under about half of it lies in a sphere of 15 atoms' volume. So small a cell can't hold a shallow, hydrogen-like state. A state with no unpaired electron is spin-restricted. Each method has its own state of each charge, which is the lowest that it found, except that one with a spread carrier has to be 0.7 eV lower to count, and one with a carrier trapped elsewhere 0.5 eV. Charges that weren't tried can be lower, as the film itself can trap further carriers. A bond is any contact within 0.45 Å of the covalent radii's sum that no third atom bridges at over 80°. Formation energies have the Fermi level at the method's own valence edge, and exchange atoms with Ge and ω-Ti. They leave out what the glass itself gained, where undoing the defect shows a gain. If the Ge held all the change, its formal valence would be the charge plus 4. An atom's spin or share is that in its Voronoi cell.", "charges_tried": ["+1", "0", "−1", "−2"], "site": "6 of 6", "place_angstrom": [4.94, 10.64, 6.63], "bonds_of_the_Ti_that_was_there_in_r2scan": "O at 1.73, O at 1.85, O at 1.97, O at 2.01, O at 2.01 Å", "the_host_cells_atoms_by_number_of_bonds_in_r2scan": {"O": {"3": 15, "4": 42, "5": 6}, "Sr": {"6": 11, "7": 8, "8": 1, "9": 1}, "Ti": {"4": 4, "5": 14, "6": 3}}, "structure_before_relaxing_made_from_the_r2scan_host": {"lattice_angstrom": [[11.464, -0.147, -0.447], [-0.154, 11.948, -0.421], [-0.447, -0.413, 11.428]], "positions_angstrom": {"O1": [4.31, 3.38, 9.36], "O2": [9.69, 2.87, 1.45], "O3": [8.08, 9.52, 4.26], "O4": [0.43, 6.87, 7.25], "O5": [6.58, 5.36, 3.87], "O6": [7.07, 0.87, 1.46], "O7": [7.52, 3.92, 6.36], "O8": [5.19, -0.93, 2.92], "O9": [7.19, 2.65, 3.82], "O10": [8.88, 6.12, 5.21], "O11": [7.05, 2.69, 9.05], "O12": [3.0, 1.27, 5.42], "O13": [4.78, 1.73, 2.46], "O14": [0.93, 8.01, 1.34], "O15": [8.18, -0.38, 10.66], "O16": [4.66, 0.26, 7.65], "O17": [10.14, 4.43, 7.77], "O18": [1.79, -0.39, 3.72], "O19": [7.83, 6.13, 10.12], "O20": [3.42, 10.36, 5.35], "O21": [0.75, 3.83, 2.87], "O22": [0.67, 9.39, 8.2], "O23": [5.13, 7.46, 9.71], "O24": [3.5, 4.39, 2.93], "O25": [7.54, 9.97, 1.96], "O26": [10.21, 2.98, 10.03], "O27": [7.76, 8.87, 10.9], "O28": [2.24, 0.09, 9.33], "O29": [3.18, 11.22, 0.6], "O30": [6.79, 10.86, 7.37], "O31": [3.06, 5.73, 0.04], "O32": [0.88, 8.82, 4.51], "O33": [1.3, 3.81, 8.76], "O34": [4.83, 3.07, 6.74], "O35": [3.97, 6.83, 6.81], "O36": [10.84, 1.75, 5.72], "O37": [5.46, 8.34, 3.36], "O38": [3.59, 8.27, 0.69], "O39": [1.95, 7.58, 9.74], "O40": [10.67, 0.25, 8.13], "O41": [9.93, 7.79, 8.66], "O42": [2.42, 6.94, 3.24], "O43": [9.62, 3.89, 3.94], "O44": [1.74, 13.85, 0.25], "O45": [2.19, 4.71, 5.31], "O46": [6.28, 3.77, 1.0], "O47": [10.16, 11.2, 3.99], "O48": [0.96, -0.41, 6.83], "O49": [0.28, 11.16, 10.4], "O50": [0.02, 6.1, 3.89], "O51": [5.96, 10.94, -0.27], "O52": [9.46, 11.41, 1.33], "O53": [9.42, 10.22, 6.47], "O54": [11.48, 5.94, 9.88], "O55": [5.78, 5.48, 8.02], "O56": [9.65, 5.66, 1.39], "O57": [6.95, 8.0, 7.32], "O58": [5.99, 10.86, 4.99], "O59": [8.29, 12.49, 5.51], "O60": [6.77, 7.04, 0.91], "O61": [4.46, 1.14, -0.2], "O62": [4.41, 9.28, 7.78], "O63": [10.13, 8.52, 2.48], "Sr64": [3.89, 3.49, 0.31], "Sr65": [10.22, 7.59, -0.14], "Sr66": [6.01, 0.56, 9.74], "Sr67": [2.36, 1.96, 3.14], "Sr68": [8.29, 5.99, 7.67], "Sr69": [3.59, 9.28, 10.15], "Sr70": [4.72, 6.38, 1.99], "Sr71": [8.01, 7.13, 2.96], "Sr72": [2.77, 2.01, 7.79], "Sr73": [3.09, 5.48, 8.91], "Sr74": [3.0, 9.61, 2.59], "Sr75": [2.31, 8.43, 6.42], "Sr76": [10.79, 1.31, -0.15], "Sr77": [4.66, 5.04, 5.36], "Sr78": [9.36, 1.48, 3.55], "Sr79": [5.55, 1.36, 5.23], "Sr80": [10.24, 8.23, 5.43], "Sr81": [8.5, 9.7, 8.68], "Sr82": [-0.11, 4.65, 6.13], "Sr83": [9.02, 2.29, 7.72], "Sr84": [8.36, 4.29, -0.25], "Ti85": [6.25, 9.88, 3.34], "Ti86": [-0.22, 4.34, 9.6], "Ti87": [1.97, 5.11, 3.6], "Ti88": [6.66, 7.31, 10.78], "Ti89": [2.22, 7.31, 0.08], "Ti90": [5.35, 7.49, 7.83], "Ti91": [0.61, 7.66, 3.21], "Ti92": [0.2, 7.6, 8.84], "Ti93": [10.5, 12.01, 5.73], "Ti94": [10.42, 4.31, 2.32], "Ti95": [2.57, 0.51, -0.16], "Ti96": [5.1, 0.06, 1.31], "Ti97": [9.34, 10.14, 2.73], "Ti98": [2.25, -0.34, 5.41], "Ti99": [7.82, 10.8, 5.8], "Ti100": [5.7, 3.65, 8.21], "Ti101": [0.48, 11.2, 8.55], "Ti102": [7.86, 11.07, 0.25], "Ti103": [7.96, 4.55, 4.74], "Ti104": [6.44, 2.46, 2.19], "Ge105": [4.94, 10.64, 6.63]}}, "gap_in_hse06_ev": 4.64, "gap_in_r2scan_ev": 3.29, "levels": [{"charges": "+1/0", "above_valence_edge_in_hse06_ev": 0.9, "below_conduction_edge_in_hse06_ev": 3.74, "above_valence_edge_in_r2scan_ev": 0.14, "notes_on_hse06": ["Here the spin changes on the atoms beside the Ge, and hardly on the Ge itself."]}, {"charges": "0/−1", "above_valence_edge_in_hse06_ev": 3.98, "below_conduction_edge_in_hse06_ev": 0.66, "above_valence_edge_in_r2scan_ev": 3.27, "notes_on_hse06": ["Here a carrier lies mainly on the film's atoms beyond the defect's first neighbours at charge −1, in a trap that the film has anyway or that the defect made."]}, {"charges": "−1/−2", "above_valence_edge_in_hse06_ev": 3.95, "below_conduction_edge_in_hse06_ev": 0.69, "above_valence_edge_in_r2scan_ev": 2.85, "notes_on_hse06": ["Here a carrier lies mainly on the film's atoms beyond the defect's first neighbours at charge −1, in a trap that the film has anyway or that the defect made."]}, {"charges": "0/−2", "above_valence_edge_in_hse06_ev": 3.96, "below_conduction_edge_in_hse06_ev": 0.68, "above_valence_edge_in_r2scan_ev": 3.06}], "vertical_levels": [{"from_charge": "+1", "to_charge": "0", "above_valence_edge_in_hse06_ev": 2.84, "below_conduction_edge_in_hse06_ev": 1.79}, {"from_charge": "−2", "to_charge": "−1", "above_valence_edge_in_hse06_ev": 1.45, "below_conduction_edge_in_hse06_ev": 3.19}], "states_in_hse06": [{"charge": "+1", "unpaired_electrons": 1, "carriers": "on or beside the defect", "lowest_of_the_charges_tried_at_fermi_levels": "below 0.90 eV", "formation_energy_in_r2scan_ev": 4.65, "correction_included_in_hse06_ev": 0.07, "bonds_of_the_added_Ge": "O at 1.72, O at 1.75, O at 1.78, O at 1.79 Å", "atoms_with_most_spin": [{"atom": "O30", "spin": 0.75, "from_the_added_atom_angstrom": 2.8, "bonds": "Ti at 1.93, Sr at 2.50, Sr at 2.56 Å"}, {"atom": "O59", "spin": 0.26, "from_the_added_atom_angstrom": 3.7, "bonds": "Ti at 2.01, Ti at 2.01, Sr at 2.50, Sr at 2.85 Å"}], "other_minima": [{"uncorrected_energy_over_this_in_hse06_ev": 0.33, "unpaired_electrons": 1, "carriers": "some trapped elsewhere in the film"}, {"uncorrected_energy_over_this_in_hse06_ev": 0.5, "unpaired_electrons": 1}], "unpaired_electrons_tried_in_either_method": [1], "starts": {"HSE06": 3, "r²SCAN": 9}, "largest_force_ev_per_angstrom": 0.027, "relaxed_positions_of_atoms_that_moved_over_0.15_angstrom": {"O1": [4.46, 3.63, 9.36], "O3": [7.86, 9.24, 4.28], "O5": [6.66, 5.14, 3.92], "O7": [7.61, 3.69, 6.39], "O9": [7.36, 2.45, 3.88], "O10": [8.9, 5.96, 5.22], "O12": [2.42, 1.4, 5.59], "O15": [8.2, -0.29, 10.84], "O16": [4.79, 0.32, 7.55], "O18": [1.54, -0.24, 3.69], "O20": [3.09, 10.53, 5.37], "O22": [0.77, 9.41, 8.32], "O23": [5.2, 7.57, 9.48], "O25": [7.4, 9.95, 2.01], "O30": [6.96, 10.68, 7.76], "O32": [0.9, 8.82, 4.34], "O36": [10.31, 1.45, 5.84], "O37": [5.28, 8.3, 3.36], "O40": [10.48, -0.03, 8.26], "O41": [9.98, 7.82, 8.86], "O42": [2.35, 6.91, 3.07], "O45": [2.19, 4.86, 5.31], "O46": [6.44, 3.64, 1.06], "O47": [9.84, 11.04, 4.08], "O48": [0.6, -0.6, 6.84], "O52": [9.43, 11.24, 1.38], "O53": [9.32, 9.69, 6.52], "O55": [5.96, 5.63, 7.77], "O57": [6.89, 8.21, 6.87], "O58": [5.81, 10.55, 5.22], "O59": [8.03, 11.86, 6.12], "O60": [6.65, 7.11, 0.81], "O62": [4.34, 9.36, 7.56], "O63": [10.0, 8.41, 2.51], "Sr64": [4.06, 3.52, 0.32], "Sr68": [8.41, 6.13, 7.63], "Sr70": [4.59, 6.49, 1.91], "Sr71": [7.9, 6.94, 2.9], "Sr72": [2.94, 2.09, 7.83], "Sr74": [2.79, 9.78, 2.48], "Sr76": [10.93, 1.37, -0.12], "Sr78": [9.55, 1.36, 3.45], "Sr79": [6.29, 1.37, 5.79], "Sr80": [10.25, 8.02, 5.15], "Sr81": [9.05, 10.01, 8.96], "Sr83": [9.12, 2.25, 7.88], "Ti85": [6.1, 9.8, 3.4], "Ti90": [5.37, 7.52, 7.62], "Ti93": [10.02, 11.72, 5.87], "Ti97": [9.16, 10.0, 2.74], "Ti98": [1.81, -0.22, 5.42], "Ti99": [7.6, 9.9, 6.11], "Ti100": [5.82, 3.79, 8.18], "Ti103": [8.03, 4.37, 4.78], "Ge105": [4.51, 10.7, 6.44]}}, {"charge": "0", "unpaired_electrons": 0, "lowest_of_the_charges_tried_at_fermi_levels": "above 0.90 eV and below 3.96 eV", "formation_energy_in_r2scan_ev": 4.79, "bonds_of_the_added_Ge": "O at 1.74, O at 1.77, O at 1.85, O at 1.92, O at 1.98 Å", "other_minima": [{"uncorrected_energy_over_this_in_hse06_ev": 0.07, "unpaired_electrons": 0}], "unpaired_electrons_tried_in_either_method": [0], "starts": {"HSE06": 2, "r²SCAN": 9}, "largest_force_ev_per_angstrom": 0.012, "relaxed_positions_of_atoms_that_moved_over_0.15_angstrom": {"O20": [3.4, 10.43, 5.49], "O58": [5.9, 10.75, 5.07]}}, {"charge": "−1", "unpaired_electrons": 1, "carriers": "some trapped elsewhere in the film", "formation_energy_in_r2scan_ev": 8.06, "correction_included_in_hse06_ev": 0.13, "bonds_of_the_added_Ge": "O at 1.74, O at 1.78, O at 1.84, O at 1.92, O at 1.98 Å", "atoms_with_most_spin": [{"atom": "Ti93", "spin": 0.82, "from_the_added_atom_angstrom": 5.7, "bonds": "O at 1.81, O at 2.02, O at 2.04, O at 2.15, O at 2.18, O at 2.36 Å"}], "other_minima": [{"uncorrected_energy_over_this_in_hse06_ev": 0.05, "unpaired_electrons": 1}, {"uncorrected_energy_over_this_in_hse06_ev": 0.7, "unpaired_electrons": 1, "carriers": "on or beside the defect"}], "unpaired_electrons_tried_in_either_method": [1], "starts": {"HSE06": 3, "r²SCAN": 13}, "largest_force_ev_per_angstrom": 0.017, "relaxed_positions_of_atoms_that_moved_over_0.15_angstrom": {"O20": [3.4, 10.41, 5.49], "O40": [10.65, 0.19, 8.32], "O48": [1.04, -0.34, 6.94], "O58": [5.89, 10.72, 5.07], "O59": [8.13, 12.44, 5.44]}}, {"charge": "−2", "unpaired_electrons": 0, "carriers": "on or beside the defect", "lowest_of_the_charges_tried_at_fermi_levels": "above 3.96 eV", "formation_energy_in_r2scan_ev": 10.91, "correction_included_in_hse06_ev": 0.41, "bonds_of_the_added_Ge": "O at 1.80, O at 1.91, O at 1.97 Å", "other_minima": [{"uncorrected_energy_over_this_in_hse06_ev": 0.21, "unpaired_electrons": 2, "carriers": "some trapped elsewhere in the film"}], "unpaired_electrons_tried_in_either_method": [0, 2], "starts": {"HSE06": 2, "r²SCAN": 21}, "largest_force_ev_per_angstrom": 0.037, "relaxed_positions_of_atoms_that_moved_over_0.15_angstrom": {"O1": [4.16, 3.49, 9.52], "O3": [8.32, 9.5, 4.19], "O4": [0.54, 6.76, 7.35], "O5": [6.57, 5.5, 3.98], "O6": [6.86, 1.25, 1.47], "O8": [5.3, -0.86, 2.83], "O9": [6.93, 2.83, 3.88], "O11": [6.9, 2.72, 9.2], "O12": [3.29, 1.21, 5.39], "O13": [4.5, 1.78, 2.36], "O16": [4.73, 0.0, 7.57], "O17": [10.1, 4.26, 7.72], "O18": [1.95, -0.45, 3.76], "O20": [3.53, 10.15, 5.19], "O27": [7.8, 8.8, 10.76], "O28": [2.3, -0.07, 9.32], "O30": [7.43, 11.83, 7.14], "O32": [0.77, 8.75, 4.62], "O34": [4.72, 3.1, 6.96], "O36": [11.87, 1.81, 5.27], "O37": [5.65, 8.55, 3.38], "O40": [11.13, 0.57, 7.83], "O41": [9.89, 7.8, 8.49], "O44": [1.66, 13.73, 0.3], "O46": [6.02, 4.03, 1.15], "O47": [10.29, 11.32, 3.83], "O48": [1.23, -0.53, 6.75], "O49": [0.19, 11.22, 10.24], "O51": [6.05, 11.06, -0.28], "O53": [9.6, 10.36, 6.45], "O58": [7.09, 11.74, 4.17], "O59": [9.12, 12.94, 5.44], "O63": [10.21, 8.57, 2.35], "Sr64": [3.66, 3.49, 0.34], "Sr66": [5.94, 0.47, 9.62], "Sr67": [2.21, 1.96, 3.33], "Sr72": [2.68, 1.89, 7.76], "Sr73": [2.88, 5.49, 8.9], "Sr74": [3.23, 9.6, 2.62], "Sr78": [8.92, 1.43, 3.37], "Sr79": [5.72, 1.37, 5.65], "Sr80": [10.23, 8.27, 5.59], "Sr81": [8.39, 9.72, 8.43], "Sr83": [8.92, 2.12, 7.95], "Sr84": [8.22, 4.23, -0.09], "Ti85": [6.49, 10.09, 3.28], "Ti93": [10.96, 12.34, 5.45], "Ti98": [2.52, -0.39, 5.39], "Ti99": [8.25, 11.3, 5.65], "Ti100": [5.55, 3.71, 8.43], "Ti102": [7.92, 10.91, 0.1], "Ti104": [6.08, 2.68, 2.3], "Ge105": [5.06, 10.37, 6.41]}}]}